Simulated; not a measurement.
{"formula": "CsCuO", "space_group": "Cmcm", "property": "Seebeck coefficient against doping and temperature", "of": {"carriers": "holes"}, "method": {"name": "Boltzmann equation at a constant relaxation time, on HSE06's bands with spin–orbit coupling, as our own script fitted them to its levels and r²SCAN's", "program": "The DFT code and BoltzTraP2 26.3.1", "known_error": "In our only tests with gaps over 1 eV in r²SCAN, on three oxides and TiCoSb, whose gaps reach 2.2 eV, it fell short of all 14 measured coefficients, typically by a third."}, "notes": ["BoltzTraP2 interpolated the bands from 294 k-points that symmetry leaves distinct, and misses further points near the edges by about 1 meV.", "Each mass is that of one parabolic band with as many holes and the same conductivity or Seebeck coefficient.", "While one sign of carrier conducts, the coefficient depends on how the relaxation time changes with energy, and not on its length. The second set of values has scattering in proportion to the density of states, which in doped crystals missed measurements by more, nearly always falling short, and sometimes had the wrong sign.", "Doping only moves the Fermi level in the static crystal's bands, which is crude at 10²¹ per cm³. Phonon drag and polarons are left out, and whether the crystal can be so doped or so heated isn't calculated.", "The remaining notes are on the crystal's structure and ground state.", "r²SCAN+rVV10 puts Cu's and Ag's filled d levels too high, so such a compound's gap is typically 0.8 to 1.5 eV too narrow, and can close."], "caution": "Some of these results are doubtful; see the notes after them.", "values": {"net_doping_per_cm3": [1e+18, 1e+19, 1e+20, 1e+21], "seebeck_coefficient_microvolt_per_K": {"300 K": [580, 384, 200, 74], "600 K": [685, 487, 293, 118], "900 K": [731, 533, 336, 145]}, "seebeck_coefficient_with_scattering_by_density_of_states_microvolt_per_K": {"300 K": [511, 315, 136, 62], "600 K": [629, 432, 244, 129], "900 K": [710, 513, 321, 164]}, "seebeck_coefficient_by_axis_microvolt_per_K": {"a": {"300 K": [549, 352, 162, -7], "600 K": [614, 416, 218, 21], "900 K": [652, 454, 256, 69]}, "b": {"300 K": [560, 363, 174, 7], "600 K": [626, 428, 230, 27], "900 K": [654, 455, 256, 46]}, "c": {"300 K": [584, 387, 204, 78], "600 K": [690, 492, 298, 122], "900 K": [736, 538, 340, 148]}}, "conductivity_over_relaxation_time_1e18_per_ohm_m_s": {"300 K": [0.034, 0.34, 3.3, 29], "600 K": [0.031, 0.31, 3.0, 28], "900 K": [0.029, 0.29, 2.9, 28]}, "conductivity_over_relaxation_time_by_axis_1e18_per_ohm_m_s": {"a": {"300 K": [0.0047, 0.046, 0.42, 1.5], "600 K": [0.0028, 0.028, 0.26, 1.2], "900 K": [0.0019, 0.018, 0.17, 0.96]}, "b": {"300 K": [0.0063, 0.063, 0.59, 2.8], "600 K": [0.0042, 0.042, 0.39, 2.0], "900 K": [0.0029, 0.029, 0.27, 1.6]}, "c": {"300 K": [0.09, 0.9, 8.9, 82], "600 K": [0.085, 0.85, 8.5, 81], "900 K": [0.083, 0.83, 8.2, 80]}}, "fermi_level_below_the_valence_band_top_eV": {"300 K": [-0.11, -0.05, 0.02, 0.15], "600 K": [-0.28, -0.16, -0.03, 0.14], "900 K": [-0.47, -0.29, -0.1, 0.12]}, "conductivity_mass_in_electron_masses": {"300 K": [0.84, 0.84, 0.86, 0.98], "600 K": [0.92, 0.92, 0.93, 1.0], "900 K": [0.97, 0.97, 0.97, 1.0]}, "seebeck_mass_in_electron_masses": {"300 K": [2.0, 2.0, 2.1, 2.6], "600 K": [2.2, 2.2, 2.2, 2.2], "900 K": [2.1, 2.1, 2.1, 1.9]}, "highest_power_factor_over_relaxation_time_1e10_W_per_m_K2_s": {"300 K": 17, "600 K": 42, "900 K": 60}, "doping_at_that_power_factor_per_cm3": {"300 K": 6e+20, "600 K": 6e+20, "900 K": 7e+20}, "seebeck_coefficient_at_that_power_factor_microvolt_per_K": {"300 K": 98, "600 K": 151, "900 K": 170}, "with_a_coefficient_of_at_least_100_microvolt_per_K": {"highest_power_factor_over_relaxation_time_1e10_W_per_m_K2_s": {"300 K": 17}, "doping_at_that_power_factor_per_cm3": {"300 K": 6e+20}, "seebeck_coefficient_at_that_power_factor_microvolt_per_K": {"300 K": 100}}, "gap_of_these_bands_eV": 2.2}, "structure": {"cell": {"a": 5.958, "b": 10.303, "c": 4.925}, "sites": [["Cs", "4c", 0, 0.317, 0.25], ["Cu", "4a", 0, 0, 0], ["O", "4c", 0, 0.8709, 0.25]], "relaxed_in": "r²SCAN+rVV10", "starting_structure": "a measured one from the Crystallography Open Database"}, "ground_state": {"method": "r²SCAN+rVV10", "program": "dft", "energy_above_hull_meV_per_atom": 0, "magnetic_order": "none"}, "notes_on_the_results": {"notes": ["The bands are r²SCAN's, corrected by a fit to HSE06's own levels at 58 k-points. Near the edges the fit misses a point that is left out of it by about 4 meV, on average.", "The bands have a gap of 2.20 eV, against a gap of 1.25 eV in r²SCAN with spin–orbit coupling.", "Within 0.3 eV of their top, the valence bands have maxima at Γ (one valley).", "The values without an axis are for grains of all orientations side by side. It can conduct under 5% as well along a and along b as it does at best, so the coefficient there is of little use.", "The highest power factor is sought among the dopings of 10¹⁷ to 10²¹ per cm³ that give the coefficient the carriers' own sign, and leave the Fermi level within 0.5 eV of the gap. At 300 K its coefficient is under 100 μV/K in size, so the carriers' own conduction of heat would leave a poor thermoelectric."]}, "run_times": {"this_property": ["r²SCAN single point, 2 runs (6 atoms): 5 s (72 k-points) and 9 s (256 k-points) on 4 vCPUs (AMD EPYC).", "r²SCAN single point with band energies, 3 runs (6 atoms, 72 k-points): from 5 s (bands at 26 k-points) to 10 s (bands at 85 k-points) on 4 vCPUs (AMD EPYC), summing to 21 s.", "r²SCAN+SOC single point with band energies, 3 runs (6 atoms, 72 k-points): from 11 s (bands at 58 k-points) to 22 s (bands at 186 k-points) on 16 vCPUs (AMD EPYC), summing to 49 s.", "r²SCAN+SOC single point with band energies, 3 runs (6 atoms, 72 k-points): from 12 s (bands at 4 k-points) to 17 s (bands at 12 k-points) on 4 vCPUs (AMD EPYC), summing to 43 s.", "Gaussian-process model of a hybrid's correction to the bands, 3 runs: 1 to 2 s each on 4 vCPUs (AMD EPYC), summing to 4 s.", "HSE06+SOC single point with band energies, 2 runs (6 atoms, 36 k-points, light settings): 37 s (bands at 26 k-points) and 50 s (bands at 20 k-points) on 16 vCPUs (AMD EPYC).", "BoltzTraP2, band interpolation and Boltzmann transport (6 atoms, 5 bands, 294 irreducible k-points): 5 s on 4 vCPUs (AMD EPYC).", "BoltzTraP2, band interpolation and search for valleys (6 atoms, 5 bands, 294 irreducible k-points): 3 s on 4 vCPUs (AMD EPYC).", "Together these used 42 vCPU-minutes."]}}